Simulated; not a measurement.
{"formula": "Pb(OH)Br", "space_group": "Pnma", "property": "lattice thermal conductivity", "of": {"temperature_K": 600}, "method": {"name": "the phonons' Boltzmann equation with three-phonon, four-phonon and isotope scattering, and wave-like tunnelling between branches, on forces from r²SCAN", "program": "The DFT code, phono3py 4.13 and FourPhonon 1.3, with our own scripts for the force constants", "known_error": "In our tests near 300 K, some in PBEsol, crystals that were too anharmonic for this method or had imaginary modes came out at 0.3 to 4 times the measured value."}, "notes": ["The crystal is taken as perfectly ordered, and any mixing of its elements on one kind of site, as in a solid solution, would usually lower the conductivity, and greatly if their masses differ widely.", "Wavevectors q are in the reciprocal axes of the conventional cell.", "The vibrations are calculated without spin–orbit coupling, which can shift them with such heavy atoms.", "The remaining notes are on the crystal's structure and ground state.", "The gap in r²SCAN is typically 20 to 30% too narrow, by our tests.", "With spin–orbit coupling a gap in r²SCAN is usually too narrow, so it needn't be nearer the real one than the gap without."], "caution": "Some of these results are doubtful; see the notes after them.", "structure": {"cell": {"a": 7.447, "b": 4.11, "c": 10.078}, "sites": [["Pb", "4c", 0.1954, 0.25, 0.0822], ["O", "4c", 0.3794, 0.25, 0.4612], ["H", "4c", 0.3018, 0.25, 0.3842], ["Br", "4c", 0.4418, 0.25, 0.8187]], "relaxed_in": "r²SCAN", "starting_structure": "a calculated one from the Materials Project"}, "values": {"conductivity_W_per_m_K": null}, "ground_state": {"method": "r²SCAN", "program": "dft", "energy_above_hull_meV_per_atom": 0, "magnetic_order": "none"}, "notes_on_the_results": {"notes": ["The conductivity isn't settled, since in displacements as large as thermal motion's at 600 K the cubic forces are 30.9% of the harmonic ones, and we trust force constants of the lattice at rest only up to 30%. The fitted force constants give no imaginary phonon.", "Its phonons' widths are on average 46.7% of their frequencies, counting none as over 100%, where we trust this perturbation theory only up to 8%. Without four-phonon scattering, whose calculated rates are unsure once they are so high, the mean width would be 11.3%. The solution itself came to 0.52 W/(m K), as a mean over directions. That and the figures below may be far off, and count as no values. In our tests, crystals that were too anharmonic mostly came out at 0.4 to 0.9 times their measured conductivities, but CuI at 4 times. The force constants were fitted to the forces in 86 randomly displaced supercells, with Born charges found by perturbation theory with r²SCAN.", "By direction, the solution came to 0.50 W/(m K) along a, 0.38 along b and 0.69 along c.", "The heat capacity is 1.89 MJ/(m³ K). In displacements as large as classical thermal motion's, the cubic forces are 31% of the harmonic ones. The strongest bonds set that figure, which says little of a loosely held atom. Over all the modes, most of which carry little heat, the phonons' widths are on average 46.7% of their frequencies, and would be 11.3% without four-phonon scattering. Four-phonon collisions make 55% of the scattering of those that carry the heat.", "Half of the heat is carried by phonons below 52 cm⁻¹, and nine tenths below 255, in a spectrum that reaches 3739 and whose widest gap runs from 681 to 3734. Half is carried by free paths of over 0.43 nm, in modes that hold 3.7% of the heat capacity. Half is carried by phonons that are faster than 1.2 km/s, and half by those that live longer than 0.43 ps. These medians follow whichever modes still carry the heat, so more scattering can raise them.", "By frequency, in steps of 50 cm⁻¹ from zero, the shares of the heat are 49, 26, 7, 0, 7 and 9%, with 1% above 300. By branch, counted from the lowest at each wavevector, the first 6 carry 9, 16, 10, 3, 5 and 5%, and the other 42 together 52%.", "These are the 8 modes with the largest shares of the heat on this mesh of 455 wavevectors, each with its number of equivalent wavevectors, its frequency, speed and lifetime, and their joint share: branch 3 at q = (0, 0, 1/5), ×2, 17 cm⁻¹, 2.5 km/s, 4.0 ps, 3.7%; branch 3 at q = (0, 1/13, 0), ×2, 18 cm⁻¹, 2.9 km/s, 2.5 ps, 2.8%; branch 2 at q = (0, 0, 1/5), ×2, 9 cm⁻¹, 1.3 km/s, 9.6 ps, 2.5%; branch 2 at q = (1/7, 1/13, 1/5), ×8, 16 cm⁻¹, 1.4 km/s, 2.5 ps, 2.2%; branch 2 at q = (0, 1/13, 1/5), ×4, 13 cm⁻¹, 1.4 km/s, 4.0 ps, 2.0%; branch 1 at q = (1/7, 1/13, 1/5), ×8, 15 cm⁻¹, 1.3 km/s, 2.8 ps, 2.0%; branch 2 at q = (0, 1/13, 0), ×2, 8 cm⁻¹, 1.4 km/s, 5.8 ps, 1.5%; branch 2 at q = (2/7, 1/13, 1/5), ×8, 21 cm⁻¹, 1.4 km/s, 2.1 ps, 1.5%. The modes nearest Γ also stand for the longer waves that the mesh misses, so their shares, and those of the lowest frequencies, depend on the mesh. The four-phonon rates are sampled at random, so the lifetime and share of a mode that is scattered mostly that way can be far off.", "It would be 37% higher without four-phonon scattering, the same with one isotope of each element, and the same by relaxation times, which treat every collision as resisting the flow. Tunnelling between modes gives 85% of it, or 0.45 W/(m K), which is left out of the shares of the heat above. In grains of 100 nm, whose walls scatter every phonon, it is 0.52 W/(m K), or 100% as much. That includes 0.45 W/(m K) of tunnelling, which was calculated again with the walls' scattering added to the modes' widths. Of the heat in those grains, tunnelling aside, half is carried below 54 cm⁻¹ and nine tenths below 256, and the lowest three branches carry 34%. With tunnelling, the conductivity within such a grain is 0.50 W/(m K) along a, 0.38 along b and 0.69 along c. Tunnelling isn't calculated again for the mean values without four-phonon scattering and with one isotope of each element, but is held at 0.45 W/(m K).", "By the fitted force constants, the lowest optical mode at Γ is 21 cm⁻¹, moving the atoms mostly along b, with 96% of its kinetic energy on Pb; and the lowest mode of the waves that double the cell, at q = (0, 0, 1/2), is 16 cm⁻¹, moving the atoms mostly along b, with 85% of its kinetic energy on Pb and 11% on Br. Under 40 cm⁻¹ the fit can be off by tens of cm⁻¹, and can hide a weak instability. A mode can be low because its atoms are heavy, so these shares needn't show which atom is held most loosely.", "At 600 K its phonons are strongly damped. Heat then also shifts their frequencies, which is left out, and can change the value by a third or more. The widths and the four-phonon share may be too high, and the conductivity too low, since the crystal has stiff bonds, with phonons up to 3739 cm⁻¹, and where such bonds swing, as in a molecular ion, this method can overstate four-phonon scattering. Hydrogen's zero-point motion is large, and its effect on the force constants is left out. In our test, r²SCAN gave LiH 1.5 times its measured conductivity, and NaH 3 times a pressed pellet's.", "A separate calculation of its harmonic spectrum, by frozen waves, found no imaginary mode at its own wavevectors."]}, "run_times": {"this_property": ["Drawing of randomly displaced supercells: 1 s on 4 vCPUs (AMD EPYC).", "r²SCAN single point, 5 runs (80 atoms): from 9 s (2 k-points) to 21 s (2×2×2 k-mesh) on 16 vCPUs (AMD EPYC), summing to 74 s.", "r²SCAN single point, 81 runs: from 6 s (48 atoms, 2×2×2 k-mesh) to 15 s (80 atoms, 4 k-points) on 16 vCPUs (AMD EPYC), summing to 13 min.", "r²SCAN single point, 4 runs (64 atoms): from 15 s (2 k-points) to 23 s (3 k-points) on 4 vCPUs (AMD EPYC), summing to 78 s.", "r²SCAN DFPT permittivity and Born charges with their ground state (16 atoms, 36 k-points, further k-points of its own for the field's response): 13 s on 16 vCPUs (AMD EPYC).", "phono3py and FourPhonon, phonon Boltzmann transport with three-phonon scattering and randomly sampled four-phonon processes, after a fit of force constants to given forces (16 atoms, 455 three-phonon q-points): 3.9 min on 16 vCPUs (AMD EPYC).", "Together these used 5.0 vCPU-hours."]}}